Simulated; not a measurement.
{"formula": "Ca2CoWO6", "space_group": "R3", "property": "relaxed structure and formation energy", "method": {"name": "r²SCAN+U (U = 2.3 eV on Co and 3 eV on W)", "program": "dft", "known_error": "On oxides and halides with a U in our tests, it missed measured formation enthalpies by 0.03 eV per atom and volumes by 1% on average. Its competing phases and elements may have used one too. Put on one zero, their energies agreed within 0.13 meV per atom in nine of ten, but about one magnetic run in fifty ended in another state."}, "notes": ["A learned potential took the relaxation's first steps, and DFT finished it. No distortion of lower symmetry was looked for, except any that an order of spins or orbitals brings, so the crystal may be unstable against one.", "The values with spin–orbit coupling rest on a further run, with no atom moved and the spins started along c. All the others leave it out.", "The hull is built from a list of measured and predicted phases of these elements, in the same method. Most of those were relaxed by a learned potential and then loosely by DFT, which in a few left the potential's cell as it was.", "The energies of the metals with a U, and of O₂, F₂ and Cl₂, each have a shift that is fitted to measured formation enthalpies.", "A label such as Ca1 counts that element's sites, in the structure's order.", "The formation energy is relative to fcc Ca, Co's fitted energy, W's fitted energy and O₂'s fitted energy.", "Its gap is called direct or indirect in the zone of the magnetic cell, which is twice as large as the crystal's primitive cell and folds its bands.", "The formation energy isn't corrected for spin–orbit coupling.", "In our tests on oxides, the gap in r²SCAN with a U missed measured ones by 0.5 eV on average, and was about as often too wide as too narrow.", "r²SCAN+U can choose the wrong magnetic order, or give one to a crystal that really has none."], "caution": "Some of these results are doubtful; see the notes after them.", "structure": {"cell": {"a": 5.512, "c": 13.493}, "sites": [["Ca", "3a", 0, 0, 0], ["Ca", "3a", 0, 0, 0.5027], ["Co", "3a", 0, 0, 0.2388], ["W", "3a", 0, 0, 0.7358], ["O", "9b", 0.0114, 0.4241, 0.4776], ["O", "9b", 0.0937, 0.7354, 0.3152]], "relaxed_in": "r²SCAN+U (U = 2.3 eV on Co and 3 eV on W)", "before_relaxation": {"source": "a calculated one from the Materials Project", "space_group": "R3", "cell": {"a": 5.57, "c": 13.762}, "sites": [["Ca", "3a", 0, 0, 0], ["Ca", "3a", 0, 0, 0.4995], ["Co", "3a", 0, 0, 0.2335], ["W", "3a", 0, 0, 0.7301], ["O", "9b", 0.0089, 0.4203, 0.4722], ["O", "9b", 0.0907, 0.7339, 0.31]]}}, "values": {"formation_energy_eV_per_atom": -2.606, "energy_above_hull_meV_per_atom": 27, "band_gap_eV": 2.62, "gap_is_direct": false, "least_direct_gap_eV": 2.86, "density_g_per_cm3": 5.88, "volume_Å3_per_atom": 11.83, "magnetic_order": "antiferromagnetic", "kind_of_order_is_decided_in_this_method": true, "net_moment_μB_per_formula_unit": 0.0, "band_gap_with_spin_orbit_eV": 2.59, "dimensions_of_bonding": 3, "is_polar": true, "nearest_neighbours_Å": {"W–O": 1.9, "Co–O": 2.05, "Ca–O": 2.3}, "neighbours": {"Ca1": "9 O (3 at 2.30, 3 at 2.59 and 3 at 3.01 Å) [3 more O at 3.24 Å]", "Ca2": "9 O (3 at 2.33, 3 at 2.50 and 3 at 3.09 Å) [3 more O at 3.22 Å]", "Co": "6 O (3 at 2.05 and 3 at 2.13 Å) [CoO₆ octahedron, angles 87 to 97°]", "W": "6 O (3 at 1.90 and 3 at 1.94 Å) [WO₆ octahedron, angles 87 to 94°]", "O1": "1 W at 1.90 Å, 1 Co at 2.13 Å and 3 Ca (1 at 2.33, 1 at 2.59 and 1 at 3.01 Å)", "O2": "1 W at 1.94 Å, 1 Co at 2.05 Å (W–O–Co 152°) and 3 Ca (1 at 2.30, 1 at 2.50 and 1 at 3.09 Å)"}, "shortest_distances_of_other_pairs_Å": {"Ca–W": 3.14, "Ca–Co": 3.22, "Co–W": 3.87, "Ca–Ca": 3.88}, "lowest_mixture_of_other_formulas": [{"formula": "Ca3WO6", "space_group": "R-3", "share_of_atoms": 0.5, "formation_energy_eV_per_atom": -3.064, "structure_is_from": "the Materials Project"}, {"formula": "CaWO4", "space_group": "I4_1/a", "share_of_atoms": 0.3, "formation_energy_eV_per_atom": -2.815, "structure_is_from": "the Materials Project"}, {"formula": "CoO", "space_group": "P6_3mc", "share_of_atoms": 0.2, "formation_energy_eV_per_atom": -1.233, "structure_is_from": "the Materials Project"}], "energy_above_that_mixture_meV_per_atom": 17}, "measured": ["Measured on Ca2CoWO6 (P21/c): volume 11.67 Å³/atom (diffraction)."], "notes_on_the_results": {"notes": ["Through its 9 O, each Ca shares faces with 1 Co and 1 W, edges with 6 Ca, 3 Co and 3 W, and corners with 6 Ca. Through its 6 O, Co shares faces with 2 Ca, edges with 6 Ca, and corners with 6 W. Through its 6 O, W shares faces with 2 Ca, edges with 6 Ca, and corners with 6 Co.", "The crystal lies 27 meV per atom above another structure of this formula, a measured one (COD 7222332) in space group P2_1/c. That structure has a formation energy of −2.634 eV per atom and 11.7 Å³ per atom, and is listed with 20 atoms in its primitive cell. On its own mesh of k-points, that structure's gap is 2.7 eV in r²SCAN+U (a full calculation may find another magnetic order, and a gap that differs by about 1 eV).", "The Ca₃WO₆ in the mixture lies 8 meV per atom below a measured form, which is in space group P2_1/c (COD 1563081).", "The CoO in the mixture lies 4 meV per atom below its usual form, which is in space group Fm-3m (COD 1533087).", "Occupations of the d shells' natural orbitals, out of 1 for each spin, with U = 2.3 eV on Co and 3 eV on W: Co, majority 1.00 × 3, 0.99 × 2 and minority 0.99 × 2, 0.12 × 2, 0.05; W, 0.40 × 2, 0.35, 0.34 × 2 in both spins.", "The electrons with a U may settle in several states, and this is the lowest that a search found in this cell."]}, "run_times": {"relaxation_and_ground_state": ["The learned potential PET-OMat, first guess at the structure, which DFT may not use (10 atoms): 12 s on 4 vCPUs (AMD EPYC).", "r²SCAN+U single point, 2 runs (10 atoms, spin-polarised): 24 s (4×4×4 k-mesh) and 50 s (98 k-points) on 4 vCPUs (AMD EPYC).", "r²SCAN+U search for the lowest filling of the orbitals, 2 runs (spin-polarised, light settings): 21 s (20 atoms, 16 k-points) and 29 s (10 atoms, 3×3×3 k-mesh) on 4 vCPUs (AMD EPYC).", "r²SCAN+U single point, 7 runs: from 6 s (10 atoms, 4×4×4 k-mesh, light settings) to 53 s (10 atoms, 7×7×7 k-mesh, spin-polarised) on 4 vCPUs (AMD EPYC), summing to 2.1 min.", "r²SCAN+U single point, 4 runs (spin-polarised): from 12 s (20 atoms, 32 k-points, light settings) to 23 s (20 atoms, 200 k-points) on 16 vCPUs, summing to 63 s.", "r²SCAN+U relaxation (10 atoms, 4×4×4 k-mesh, spin-polarised, 7 steps): 25 s on 4 vCPUs (AMD EPYC).", "r²SCAN+U single point with band energies, 2 runs (20 atoms, 200 k-points, spin-polarised): 27 s (bands at 10 k-points) and 34 s (bands at 46 k-points) on 16 vCPUs (AMD EPYC).", "r²SCAN+U single point with band energies (20 atoms, 32 k-points, bands at 9 k-points, spin-polarised): 25 s on 4 vCPUs (AMD EPYC).", "r²SCAN+U+SOC single point with band energies (20 atoms, 32 k-points, bands at 9 k-points): 89 s on 16 vCPUs (AMD EPYC).", "Together these used 78 vCPU-minutes."]}}